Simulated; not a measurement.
{"formula": "SrZrO3", "space_group": "Pnma", "property": "a calculation that gave no result", "of": "relaxed structure and ground state", "method": {"name": "AM05", "program": "VASP 6.6.1", "in_general": "The crystal is relaxed with density functional theory in VASP, a plane-wave PAW code, using AM05, a GGA functional, with spin. DFT starts from a learned potential's guess (PET-MAD or PET-OMat) where that lies near the starting structure, and from the starting structure too where the guess goes far. A few collinear magnetic orders are tried wherever a moment survives, and the relaxation keeps the starting symmetry unless such an order lowers it. All this is at 0 K, for perfectly ordered crystals, without zero-point energy, spin–orbit coupling, a Hubbard U or long-range dispersion forces. VASP gives the energies, forces and stresses, and our own optimiser moves the atoms and the cell, with the stress corrected for the finite cutoff."}, "notes": ["Its times may leave out other runs that it had begun."], "structure": {"relaxed_in": null, "starting_structure": "a measured one from the Crystallography Open Database", "before_relaxation": {"space_group": "Pnma", "cell": {"a": 5.811, "b": 8.196, "c": 5.791}, "sites": [["Sr", "4c", 0.0242, 0.25, 0.496], ["Zr", "4a", 0, 0, 0], ["O", "4c", 0.488, 0.25, 0.589], ["O", "8d", 0.208, 0.525, 0.7197]]}}, "notes_on_the_results": {"notes": ["The electrons did not reach self-consistency."]}, "run_times": {"this_calculation": ["VASP, AM05 single point (20 atoms, 24 k-points, spin-polarised, light settings): 8.8 min on 32 vCPUs (AMD EPYC).", "The learned potential PET-OMat, finite-difference Hessian to precondition DFT's relaxation (20 atoms): 14 s on 4 vCPUs (Intel Xeon).", "VASP, AM05 relaxation, with its SCF unconverged, 2 runs (20 atoms, 24 k-points): 56 to 57 s each on 32 vCPUs (AMD EPYC).", "VASP, check of an input that wasn't run, unfinished: 2 s on 32 vCPUs (AMD EPYC).", "Together these used 5.7 vCPU-hours."]}}